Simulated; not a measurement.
{"formula": "Sr3In5", "space_group": "Cmcm", "property": "relaxed structure and formation energy", "method": {"name": "r²SCAN", "program": "dft", "known_error": "On alloys and other crystals with few anions or none in our tests, it missed measured formation enthalpies by 0.05 eV per atom and volumes by 1.5% on average. Its competing phases and elements may have used one too. Put on one zero, their energies agreed within 0.13 meV per atom in nine of ten, but about one magnetic run in fifty ended in another state."}, "notes": ["A learned potential took the relaxation's first steps, and DFT finished it. No distortion of lower symmetry was looked for, except any that an order of spins or orbitals brings, so the crystal may be unstable against one.", "The hull is built from a list of measured and predicted phases of these elements, in the same method. Most of those were relaxed by a learned potential and then loosely by DFT, which in a few left the potential's cell as it was.", "The states at the Fermi level are averaged over about 0.1 eV.", "A label such as Sr1 counts that element's sites, in the structure's order.", "The formation energy is relative to fcc Sr (ferromagnetic in r²SCAN, unlike the real metal; the moments lower it by about 8 meV per atom) and tetragonal In."], "values": {"formation_energy_eV_per_atom": -0.604, "energy_above_hull_meV_per_atom": 3, "cohesive_energy_eV_per_atom": 2.78, "band_gap_eV": 0.0, "states_at_fermi_level_per_eV_per_atom": 0.28, "unenhanced_sommerfeld_coefficient_mJ_per_K2_per_mol_of_atoms": 0.66, "density_g_per_cm3": 5.54, "volume_Å3_per_atom": 31.34, "magnetic_order": "none", "dimensions_of_bonding": 3, "is_polar": false, "nearest_neighbours_Å": {"In–In": 2.96, "Sr–In": 3.47}, "neighbours": {"Sr1": "9 In at 3.49 to 3.64 Å and 6 Sr (2 at 4.08 and 4 at 4.35 Å)", "Sr2": "11 In at 3.47 to 3.81 Å and 4 Sr (1 at 4.08, 1 at 4.22 and 2 at 4.35 Å)", "In1": "2 In at 2.98 Å (114° apart) and 7 Sr (1 at 3.49, 4 at 3.53 and 2 at 3.54 Å)", "In2": "4 In (2 at 2.96, 1 at 3.01 and 1 at 3.09 Å) and 6 Sr at 3.47 to 3.77 Å", "In3": "4 In (2 at 2.96, 1 at 2.98 and 1 at 3.09 Å) and 6 Sr at 3.49 to 3.81 Å"}, "lowest_mixture_of_other_formulas": [{"formula": "SrIn2", "space_group": "P6_3/mmc", "share_of_atoms": 0.75, "formation_energy_eV_per_atom": -0.621, "structure_is_from": "the Materials Project"}, {"formula": "SrIn", "space_group": "Fdd2", "share_of_atoms": 0.25, "formation_energy_eV_per_atom": -0.564, "structure_is_from": "the Materials Project"}], "energy_above_that_mixture_meV_per_atom": 3}, "structure": {"cell": {"a": 4.981, "b": 12.007, "c": 16.772}, "sites": [["Sr", "4c", 0, 0.1347, 0.25], ["Sr", "8f", 0, 0.412, 0.1091], ["In", "4c", 0, 0.8443, 0.25], ["In", "8f", 0, 0.1162, 0.0333], ["In", "8f", 0, 0.2914, 0.6013]], "relaxed_in": "r²SCAN", "before_relaxation": {"source": "a calculated one from the Materials Cloud three-dimensional crystals database, as copied in the data set Massive Atomic Diversity", "space_group": "Cmcm", "cell": {"a": 4.939, "b": 11.862, "c": 16.533}, "sites": [["Sr", "4c", 0, 0.1352, 0.25], ["Sr", "8f", 0, 0.4124, 0.109], ["In", "4c", 0, 0.8462, 0.25], ["In", "8f", 0, 0.1158, 0.034], ["In", "8f", 0, 0.2915, 0.6014]]}}, "notes_on_the_results": {"notes": ["Another structure of this formula, one built by analogy with a form of Sr₃Tl₅, in space group Cmcm too but with its atoms arranged differently, lies 87 meV per atom above the crystal.", "No moments survive from a start with parallel spins.", "Its electrons could fill whole bands, but these overlap the next by at least 1.42 eV."]}, "run_times": {"relaxation_and_ground_state": ["r²SCAN single point, 2 runs (16 atoms): 18 s (80 k-points, light settings) and 24 s (24 k-points, spin-polarised) on 4 vCPUs (AMD EPYC).", "r²SCAN single point, 2 runs (16 atoms): 10 s (160 k-points) and 10 s (80 k-points, spin-polarised, light settings) on 16 vCPUs (AMD EPYC).", "r²SCAN relaxation (16 atoms, 96 k-points, 4 steps): 17 s on 16 vCPUs (AMD EPYC).", "r²SCAN single point with band energies (16 atoms, 96 k-points, bands at 112 k-points): 21 s on 16 vCPUs (AMD EPYC).", "Together these used 18 vCPU-minutes."]}}